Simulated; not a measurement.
{"material": "amorphous In₀.₈Ti₀.₂O₁.₆ on GaN", "family": "amorphous insulators on GaN and silicon carbide", "design": {"channel": "GaN", "host": "In", "guest": "Ti", "share": 0.2, "nitrogen": 0}, "what": "one periodic stack of amorphous In₀.₈Ti₀.₂O₁.₆ and GaN(0001), with two interfaces", "formula": "Ga120In36Ti9H18N120O81", "method": "Quenched from the melt with the learned potential PET-MAD, and partly relaxed in r²SCAN with the channel's inner planes held. The barriers use this stack's line-up, HSE06 edges for the channel, and dielectric-dependent PBE0 edges for the vibrating glass. The channel is two mirrored halves, whose backs are capped with hydrogen and face each other across a gap.", "check_against_measurements": {"summary": "Barriers for holes were compared with 18 photoemission values from three groups, mostly of simple oxides on GaN. A change of insulator within one group's values was 0.63 eV off, against 1.03 eV for predicting no change, but among the metal oxides alone it was hardly better than predicting no change. Barriers for electrons failed the same check (1.6 eV off, no better than no change), and oxynitrides, the interface's own dipole and the other properties are unchecked.", "properties": {"barrier for holes": {"bar": "missed, with an error in a change of 0.63 eV, where 0.5 was allowed and predicting no change gives 1.03", "least_change_taken_as_resolved": "0.65 eV"}}, "failed": {"barrier for electrons": "an error in a change of 1.63 eV, against a bar of 0.50 and 1.60 for predicting no change"}}, "known_limit": "Against 12 measured cases on GaN and SiC, ten of this method's conduction edges were within about 0.8 eV, as often high as low. MgO's was about 3 eV too low, and that of an oxide of Al and Ti 1.5 eV too high. So a change in the barrier for electrons between insulators was no better than predicting none.", "caveats": ["By our own rule, a cell is partly crystallised if its cations' strongest Bragg peak is over half a perfect crystal's. Glassy ones have 0.15 to 0.4 of it, and some lie between.", "The hybrid's gaps of these glasses can miss those of real films by about 2 eV either way. Silica's is 9.9 eV against a measured 8.9 (Afanas'ev and Stesmans, 2000), and MgO's barriers on GaN are 2.3 eV for holes and 0.1 for electrons, against a measured 1.2 and 2.8 (Supardan and colleagues, 2019)."], "quench_ps": 13.8, "partly_crystallised": false, "strongest_bragg_peak_of_the_cations": 0.262, "barriers_ev": {"electrons": -0.774, "holes": 0.789}, "r2scan_gap_at_one_k_point_ev": 1.806, "largest_force_left_ev_angstrom": 0.128, "structure_from_learned_potential": {"lattice_angstrom": [[9.567, 5.524, 0.0], [-9.567, 5.524, 0.0], [0.0, 0.0, 47.098]], "sites_fractional": [["Ga", 0.9973, 0.4975, 0.5966], ["Ga", 0.1596, 0.826, 0.597], ["Ga", 0.9977, 0.995, 0.5959], ["Ga", 0.1664, 0.3329, 0.5936], ["Ga", 0.3266, 0.6615, 0.5957], ["Ga", 0.3276, 0.161, 0.5976], ["Ga", 0.4964, 0.4973, 0.5962], ["Ga", 0.6629, 0.8278, 0.5962], ["Ga", 0.4954, 0.9973, 0.5956], ["Ga", 0.6616, 0.3306, 0.5963], ["Ga", 0.8288, 0.6626, 0.5977], ["Ga", 0.8346, 0.1643, 0.5936], ["N", 0.1626, 0.664, 0.582], ["N", 0.327, 0.9945, 0.5829], ["N", 0.164, 0.1627, 0.5821], ["N", 0.3334, 0.5, 0.5815], ["N", 0.4957, 0.8303, 0.5826], ["N", 0.494, 0.3288, 0.5828], ["N", 0.6636, 0.6617, 0.5823], ["N", 0.8305, 0.9943, 0.582], ["N", 0.6643, 0.1638, 0.5824], ["N", 0.8296, 0.4967, 0.5831], ["N", 0.9957, 0.8279, 0.5826], ["N", 0.9991, 0.3337, 0.5812], ["Ga", 0.1662, 0.6666, 0.5409], ["Ga", 0.3321, 0.9992, 0.5413], ["Ga", 0.1667, 0.1657, 0.5408], ["Ga", 0.3341, 0.5006, 0.5404], ["Ga", 0.4996, 0.8329, 0.5411], ["Ga", 0.4989, 0.3326, 0.5412], ["Ga", 0.6666, 0.6659, 0.5411], ["Ga", 0.833, 0.9986, 0.5407], ["Ga", 0.6661, 0.1665, 0.5408], ["Ga", 0.833, 0.4999, 0.5414], ["Ga", 0.9994, 0.8322, 0.5412], ["Ga", 0.0002, 0.3343, 0.5403], ["N", 0.0, 0.5, 0.527], ["N", 0.1667, 0.8333, 0.527], ["N", 0.0, 0.0, 0.527], ["N", 0.1667, 0.3333, 0.527], ["N", 0.3333, 0.6667, 0.527], ["N", 0.3333, 0.1667, 0.527], ["N", 0.5, 0.5, 0.527], ["N", 0.6667, 0.8333, 0.527], ["N", 0.5, 0.0, 0.527], ["N", 0.6667, 0.3333, 0.527], ["N", 0.8333, 0.6667, 0.527], ["N", 0.8333, 0.1667, 0.527], ["Ga", 0.0, 0.5, 0.4854], ["Ga", 0.1667, 0.8333, 0.4854], ["Ga", 0.0, 0.0, 0.4854], ["Ga", 0.1667, 0.3333, 0.4854], ["Ga", 0.3333, 0.6667, 0.4854], ["Ga", 0.3333, 0.1667, 0.4854], ["Ga", 0.5, 0.5, 0.4854], ["Ga", 0.6667, 0.8333, 0.4854], ["Ga", 0.5, 0.0, 0.4854], ["Ga", 0.6667, 0.3333, 0.4854], ["Ga", 0.8333, 0.6667, 0.4854], ["Ga", 0.8333, 0.1667, 0.4854], ["N", 0.1667, 0.6667, 0.4718], ["N", 0.3333, 1.0, 0.4718], ["N", 0.1667, 0.1667, 0.4718], ["N", 0.3333, 0.5, 0.4718], ["N", 0.5, 0.8333, 0.4718], ["N", 0.5, 0.3333, 0.4718], ["N", 0.6667, 0.6667, 0.4718], ["N", 0.8333, 1.0, 0.4718], ["N", 0.6667, 0.1667, 0.4718], ["N", 0.8333, 0.5, 0.4718], ["N", 0.0, 0.8333, 0.4718], ["N", 1.0, 0.3333, 0.4718], ["Ga", 0.1667, 0.6667, 0.4303], ["Ga", 0.3333, 1.0, 0.4303], ["Ga", 0.1667, 0.1667, 0.4303], ["Ga", 0.3333, 0.5, 0.4303], ["Ga", 0.5, 0.8333, 0.4303], ["Ga", 0.5, 0.3333, 0.4303], ["Ga", 0.6667, 0.6667, 0.4303], ["Ga", 0.8333, 1.0, 0.4303], ["Ga", 0.6667, 0.1667, 0.4303], ["Ga", 0.8333, 0.5, 0.4303], ["Ga", 0.0, 0.8333, 0.4303], ["Ga", 1.0, 0.3333, 0.4303], ["N", 0.0, 0.5, 0.4167], ["N", 0.1667, 0.8333, 0.4167], ["N", 0.0, 0.0, 0.4167], ["N", 0.1667, 0.3333, 0.4167], ["N", 0.3333, 0.6667, 0.4167], ["N", 0.3333, 0.1667, 0.4167], ["N", 0.5, 0.5, 0.4167], ["N", 0.6667, 0.8333, 0.4167], ["N", 0.5, 0.0, 0.4167], ["N", 0.6667, 0.3333, 0.4167], ["N", 0.8333, 0.6667, 0.4167], ["N", 0.8333, 0.1667, 0.4167], ["Ga", 0.0, 0.5, 0.3752], ["Ga", 0.1667, 0.8333, 0.3752], ["Ga", 0.0, 0.0, 0.3752], ["Ga", 0.1667, 0.3333, 0.3752], ["Ga", 0.3333, 0.6667, 0.3752], ["Ga", 0.3333, 0.1667, 0.3752], ["Ga", 0.5, 0.5, 0.3752], ["Ga", 0.6667, 0.8333, 0.3752], ["Ga", 0.5, 0.0, 0.3752], ["Ga", 0.6667, 0.3333, 0.3752], ["Ga", 0.8333, 0.6667, 0.3752], ["Ga", 0.8333, 0.1667, 0.3752], ["N", 0.1667, 0.6667, 0.3616], ["N", 0.3333, 1.0, 0.3616], ["N", 0.1667, 0.1667, 0.3616], ["N", 0.3333, 0.5, 0.3616], ["N", 0.5, 0.8333, 0.3616], ["N", 0.5, 0.3333, 0.3616], ["N", 0.6667, 0.6667, 0.3616], ["N", 0.8333, 1.0, 0.3616], ["N", 0.6667, 0.1667, 0.3616], ["N", 0.8333, 0.5, 0.3616], ["N", 0.0, 0.8333, 0.3616], ["N", 1.0, 0.3333, 0.3616], ["H", 0.3333, 1.0, 0.3399], ["H", 0.1667, 0.1667, 0.3399], ["H", 0.3333, 0.5, 0.3399], ["H", 0.5, 0.8333, 0.3399], ["H", 0.6667, 0.6667, 0.3399], ["H", 0.6667, 0.1667, 0.3399], ["H", 0.8333, 0.5, 0.3399], ["H", 0.0, 0.8333, 0.3399], ["H", 1.0, 0.3333, 0.3399], ["Ga", 0.0022, 0.5063, 0.9992], ["Ga", 0.1673, 0.8344, 0.9986], ["Ga", 0.0006, 0.0015, 0.9998], ["Ga", 0.1717, 0.3346, 0.0004], ["Ga", 0.3345, 0.6706, 0.9991], ["Ga", 0.3331, 0.1695, 0.0004], ["Ga", 0.5014, 0.5013, 1.0], ["Ga", 0.6695, 0.8362, 0.0005], ["Ga", 0.5001, 0.9996, 0.0017], ["Ga", 0.6678, 0.3378, 0.0012], ["Ga", 0.8352, 0.6705, 0.9981], ["Ga", 0.8378, 0.171, 0.0015], ["N", 0.1687, 0.6703, 0.0133], ["N", 0.3328, 0.0012, 0.0132], ["N", 0.1652, 0.1661, 0.0144], ["N", 0.3365, 0.5046, 0.0134], ["N", 0.5024, 0.8345, 0.0141], ["N", 0.5003, 0.335, 0.014], ["N", 0.6687, 0.6675, 0.0134], ["N", 0.8354, 0.0036, 0.0138], ["N", 0.6685, 0.1696, 0.0139], ["N", 0.8352, 0.5046, 0.0131], ["N", 0.0012, 0.8339, 0.0131], ["N", 0.0044, 0.3394, 0.0132], ["Ga", 0.1672, 0.6674, 0.0547], ["Ga", 0.3325, 0.9998, 0.0548], ["Ga", 0.1661, 0.1663, 0.0553], ["Ga", 0.3341, 0.501, 0.0548], ["Ga", 0.5003, 0.8329, 0.0552], ["Ga", 0.4998, 0.3336, 0.0553], ["Ga", 0.6673, 0.6664, 0.0547], ["Ga", 0.8339, 0.0003, 0.0552], ["Ga", 0.667, 0.1671, 0.0553], ["Ga", 0.8342, 0.5014, 0.0547], ["Ga", 0.0002, 0.833, 0.0545], ["Ga", 0.0011, 0.3348, 0.0549], ["N", 0.0, 0.5, 0.0687], ["N", 0.1667, 0.8333, 0.0687], ["N", 0.0, 0.0, 0.0687], ["N", 0.1667, 0.3333, 0.0687], ["N", 0.3333, 0.6667, 0.0687], ["N", 0.3333, 0.1667, 0.0687], ["N", 0.5, 0.5, 0.0687], ["N", 0.6667, 0.8333, 0.0687], ["N", 0.5, 0.0, 0.0687], ["N", 0.6667, 0.3333, 0.0687], ["N", 0.8333, 0.6667, 0.0687], ["N", 0.8333, 0.1667, 0.0687], ["Ga", 0.0, 0.5, 0.1103], ["Ga", 0.1667, 0.8333, 0.1103], ["Ga", 0.0, 0.0, 0.1103], ["Ga", 0.1667, 0.3333, 0.1103], ["Ga", 0.3333, 0.6667, 0.1103], ["Ga", 0.3333, 0.1667, 0.1103], ["Ga", 0.5, 0.5, 0.1103], ["Ga", 0.6667, 0.8333, 0.1103], ["Ga", 0.5, 0.0, 0.1103], ["Ga", 0.6667, 0.3333, 0.1103], ["Ga", 0.8333, 0.6667, 0.1103], ["Ga", 0.8333, 0.1667, 0.1103], ["N", 0.1667, 0.6667, 0.1239], ["N", 0.3333, 1.0, 0.1239], ["N", 0.1667, 0.1667, 0.1239], ["N", 0.3333, 0.5, 0.1239], ["N", 0.5, 0.8333, 0.1239], ["N", 0.5, 0.3333, 0.1239], ["N", 0.6667, 0.6667, 0.1239], ["N", 0.8333, 1.0, 0.1239], ["N", 0.6667, 0.1667, 0.1239], ["N", 0.8333, 0.5, 0.1239], ["N", 0.0, 0.8333, 0.1239], ["N", 1.0, 0.3333, 0.1239], ["Ga", 0.1667, 0.6667, 0.1654], ["Ga", 0.3333, 1.0, 0.1654], ["Ga", 0.1667, 0.1667, 0.1654], ["Ga", 0.3333, 0.5, 0.1654], ["Ga", 0.5, 0.8333, 0.1654], ["Ga", 0.5, 0.3333, 0.1654], ["Ga", 0.6667, 0.6667, 0.1654], ["Ga", 0.8333, 1.0, 0.1654], ["Ga", 0.6667, 0.1667, 0.1654], ["Ga", 0.8333, 0.5, 0.1654], ["Ga", 0.0, 0.8333, 0.1654], ["Ga", 1.0, 0.3333, 0.1654], ["N", 0.0, 0.5, 0.179], ["N", 0.1667, 0.8333, 0.179], ["N", 0.0, 0.0, 0.179], ["N", 0.1667, 0.3333, 0.179], ["N", 0.3333, 0.6667, 0.179], ["N", 0.3333, 0.1667, 0.179], ["N", 0.5, 0.5, 0.179], ["N", 0.6667, 0.8333, 0.179], ["N", 0.5, 0.0, 0.179], ["N", 0.6667, 0.3333, 0.179], ["N", 0.8333, 0.6667, 0.179], ["N", 0.8333, 0.1667, 0.179], ["Ga", 0.0, 0.5, 0.2206], ["Ga", 0.1667, 0.8333, 0.2206], ["Ga", 0.0, 0.0, 0.2206], ["Ga", 0.1667, 0.3333, 0.2206], ["Ga", 0.3333, 0.6667, 0.2206], ["Ga", 0.3333, 0.1667, 0.2206], ["Ga", 0.5, 0.5, 0.2206], ["Ga", 0.6667, 0.8333, 0.2206], ["Ga", 0.5, 0.0, 0.2206], ["Ga", 0.6667, 0.3333, 0.2206], ["Ga", 0.8333, 0.6667, 0.2206], ["Ga", 0.8333, 0.1667, 0.2206], ["N", 0.1667, 0.6667, 0.2342], ["N", 0.3333, 1.0, 0.2342], ["N", 0.1667, 0.1667, 0.2342], ["N", 0.3333, 0.5, 0.2342], ["N", 0.5, 0.8333, 0.2342], ["N", 0.5, 0.3333, 0.2342], ["N", 0.6667, 0.6667, 0.2342], ["N", 0.8333, 1.0, 0.2342], ["N", 0.6667, 0.1667, 0.2342], ["N", 0.8333, 0.5, 0.2342], ["N", 0.0, 0.8333, 0.2342], ["N", 1.0, 0.3333, 0.2342], ["H", 0.3333, 1.0, 0.2558], ["H", 0.1667, 0.1667, 0.2558], ["H", 0.3333, 0.5, 0.2558], ["H", 0.5, 0.8333, 0.2558], ["H", 0.6667, 0.6667, 0.2558], ["H", 0.6667, 0.1667, 0.2558], ["H", 0.8333, 0.5, 0.2558], ["H", 0.0, 0.8333, 0.2558], ["H", 1.0, 0.3333, 0.2558], ["O", 0.4015, 0.9782, 0.8578], ["O", 0.476, 0.6642, 0.6852], ["In", 0.0091, 0.6709, 0.93], ["O", 0.8309, 0.9529, 0.7493], ["In", 0.647, 0.9004, 0.7726], ["O", 0.194, 0.1893, 0.9109], ["O", 0.4936, 0.5619, 0.8073], ["In", 0.7536, 0.5186, 0.7784], ["O", 0.1809, 0.7156, 0.903], ["O", 0.6486, 0.0053, 0.6807], ["Ti", 0.1313, 0.3505, 0.7179], ["O", 0.816, 0.8153, 0.6875], ["O", 0.8357, 0.5266, 0.9066], ["In", 0.1041, 0.2303, 0.8201], ["Ti", 0.6527, 0.6938, 0.8319], ["In", 0.978, 0.8278, 0.6612], ["O", 0.6458, 0.3157, 0.6353], ["O", 0.6781, 0.9906, 0.8657], ["O", 0.2813, 0.8391, 0.7351], ["In", 0.8067, 0.5029, 0.8625], ["O", 0.8215, 0.6696, 0.6366], ["In", 0.4836, 0.6525, 0.9372], ["O", 0.5783, 0.1923, 0.7494], ["O", 0.5088, 0.8202, 0.9111], ["O", 0.0049, 0.3441, 0.9], ["O", 0.8232, 0.3721, 0.7844], ["O", 0.4943, 0.3337, 0.9155], ["In", 0.5016, 0.172, 0.887], ["O", 0.8488, 0.5869, 0.7387], ["O", 0.7148, 0.2855, 0.8618], ["O", 0.5378, 0.7033, 0.8612], ["O", 0.3161, 0.183, 0.9622], ["O", 0.668, 0.0771, 0.7973], ["O", 0.1754, 0.3365, 0.6322], ["In", 0.7912, 0.9703, 0.7066], ["O", 0.2959, 0.7495, 0.8237], ["O", 0.0127, 0.5155, 0.6354], ["O", 0.9867, 0.1532, 0.6954], ["O", 0.9907, 0.3436, 0.7386], ["O", 0.2734, 0.213, 0.8063], ["In", 0.5674, 0.086, 0.7138], ["O", 0.986, 0.6539, 0.8417], ["In", 0.6549, 0.6583, 0.6629], ["In", 0.2389, 0.1354, 0.7069], ["O", 0.1432, 0.8104, 0.6372], ["O", 0.1291, 0.9287, 0.6944], ["O", 0.4997, 0.4927, 0.9603], ["In", 0.3194, 0.5818, 0.8073], ["O", 0.9978, 0.8577, 0.9129], ["In", 0.1753, 0.0117, 0.9359], ["O", 0.6681, 0.3312, 0.9615], ["In", 0.1901, 0.7758, 0.8609], ["O", 0.4138, 0.0303, 0.7978], ["In", 0.7966, 0.4769, 0.7005], ["In", 0.9674, 0.8225, 0.8179], ["O", 0.8177, 0.8183, 0.8533], ["In", 0.3532, 0.8511, 0.9312], ["Ti", 0.6436, 0.832, 0.8867], ["In", 0.0634, 0.7482, 0.731], ["O", 0.8373, 0.6734, 0.9581], ["O", 0.3488, 0.6953, 0.9604], ["In", 0.2759, 0.8265, 0.7797], ["O", 0.9783, 0.0227, 0.8062], ["In", 0.0303, 0.358, 0.9425], ["O", 0.1401, 0.474, 0.6831], ["In", 0.5306, 0.9382, 0.8317], ["O", 0.2936, 0.3139, 0.6845], ["In", 0.4814, 0.3153, 0.6607], ["In", 0.3101, 0.0746, 0.8298], ["In", 0.3193, 0.4882, 0.6604], ["Ti", 0.0021, 0.4352, 0.7721], ["In", 0.6731, 0.5025, 0.9326], ["O", 0.3489, 0.0224, 0.9149], ["O", 0.3283, 0.1449, 0.6369], ["O", 0.3284, 0.4696, 0.9153], ["Ti", 0.1286, 0.6155, 0.6631], ["O", 0.4939, 0.9991, 0.6357], ["O", 0.1226, 0.9327, 0.8498], ["O", 0.6749, 0.6946, 0.9151], ["O", 0.5828, 0.3449, 0.7983], ["Ti", 0.6667, 0.1716, 0.9487], ["O", 0.3055, 0.7878, 0.68], ["In", 0.0208, 0.1743, 0.6534], ["O", 0.2713, 0.5021, 0.7319], ["O", 0.8369, 0.1934, 0.9617], ["Ti", 0.6025, 0.1942, 0.7857], ["O", 0.623, 0.8311, 0.8134], ["O", 0.1811, 0.335, 0.9617], ["O", 0.7789, 0.6908, 0.7993], ["O", 0.4102, 0.7374, 0.7722], ["O", 0.7353, 0.2719, 0.6943], ["O", 0.0863, 0.8699, 0.7724], ["O", 0.6671, 0.163, 0.9119], ["O", 0.398, 0.2339, 0.8594], ["Ti", 0.3393, 0.3211, 0.9337], ["O", 0.0067, 0.9979, 0.6351], ["In", 0.3079, 0.9684, 0.6609], ["O", 0.5819, 0.9126, 0.7308], ["In", 0.1866, 0.3481, 0.883], ["O", 0.8293, 0.9648, 0.9079], ["O", 0.0085, 0.517, 0.9598], ["O", 0.3083, 0.65, 0.6352], ["O", 0.6863, 0.8283, 0.9619], ["O", 0.0084, 0.1657, 0.8615], ["In", 0.9837, 0.9725, 0.8771], ["In", 0.3812, 0.719, 0.7242], ["In", 0.0329, 0.0281, 0.7646], ["O", 0.8525, 0.1721, 0.6325], ["O", 0.6411, 0.8053, 0.6346], ["O", 0.517, 0.0113, 0.9624], ["O", 0.6459, 0.5302, 0.8484], ["O", 0.0024, 0.6392, 0.6884], ["O", 0.4873, 0.4886, 0.6362], ["O", 0.1622, 0.2001, 0.7396], ["In", 0.8242, 0.1911, 0.8786], ["O", 0.6252, 0.4805, 0.6857], ["O", 0.171, 0.8357, 0.9588], ["Ti", 0.8299, 0.8522, 0.9373], ["O", 0.2621, 0.4168, 0.8431], ["In", 0.6985, 0.1802, 0.6541], ["In", 0.4908, 0.8244, 0.6572], ["In", 0.4525, 0.3828, 0.8279], ["O", 0.113, 0.4015, 0.7966], ["O", 0.4231, 0.1304, 0.6915], ["O", 0.9857, 0.978, 0.9609], ["O", 0.0897, 0.621, 0.7687]]}, "structure_after_r2scan": {"lattice_angstrom": [[9.567, 5.524, 0.0], [-9.567, 5.524, 0.0], [0.0, 0.0, 47.098]], "sites_fractional": [["Ga", 0.9981, 0.4978, 0.5962], ["Ga", 0.1602, 0.8262, 0.5966], ["Ga", 0.9982, 0.9949, 0.5958], ["Ga", 0.167, 0.333, 0.5935], ["Ga", 0.3271, 0.6617, 0.5955], ["Ga", 0.3283, 0.161, 0.5973], ["Ga", 0.4969, 0.4973, 0.5959], ["Ga", 0.6634, 0.828, 0.5959], ["Ga", 0.4962, 0.9976, 0.5954], ["Ga", 0.6625, 0.3307, 0.596], ["Ga", 0.8293, 0.6629, 0.5974], ["Ga", 0.8354, 0.1646, 0.5935], ["N", 0.1632, 0.6641, 0.5818], ["N", 0.3278, 0.9946, 0.5828], ["N", 0.1645, 0.1627, 0.582], ["N", 0.334, 0.5003, 0.5815], ["N", 0.4962, 0.8304, 0.5826], ["N", 0.4948, 0.329, 0.5827], ["N", 0.664, 0.6619, 0.5822], ["N", 0.8311, 0.9945, 0.582], ["N", 0.6651, 0.164, 0.5824], ["N", 0.8304, 0.497, 0.583], ["N", 0.9964, 0.8281, 0.5826], ["N", 0.9999, 0.334, 0.5812], ["Ga", 0.1663, 0.6667, 0.5407], ["Ga", 0.3321, 0.9992, 0.5411], ["Ga", 0.1667, 0.1658, 0.5407], ["Ga", 0.3341, 0.5006, 0.5404], ["Ga", 0.4996, 0.833, 0.541], ["Ga", 0.499, 0.3327, 0.5411], ["Ga", 0.6667, 0.6659, 0.541], ["Ga", 0.8331, 0.9987, 0.5406], ["Ga", 0.6663, 0.1665, 0.5407], ["Ga", 0.8331, 0.5001, 0.5413], ["Ga", 0.9994, 0.8323, 0.5411], ["Ga", 0.0003, 0.3343, 0.5402], ["N", 0.0, 0.5, 0.527], ["N", 0.1667, 0.8333, 0.527], ["N", 0.0, 0.0, 0.527], ["N", 0.1667, 0.3333, 0.527], ["N", 0.3333, 0.6667, 0.527], ["N", 0.3333, 0.1667, 0.527], ["N", 0.5, 0.5, 0.527], ["N", 0.6667, 0.8333, 0.527], ["N", 0.5, 0.0, 0.527], ["N", 0.6667, 0.3333, 0.527], ["N", 0.8333, 0.6667, 0.527], ["N", 0.8333, 0.1667, 0.527], ["Ga", 0.0, 0.5, 0.4854], ["Ga", 0.1667, 0.8333, 0.4854], ["Ga", 0.0, 0.0, 0.4854], ["Ga", 0.1667, 0.3333, 0.4854], ["Ga", 0.3333, 0.6667, 0.4854], ["Ga", 0.3333, 0.1667, 0.4854], ["Ga", 0.5, 0.5, 0.4854], ["Ga", 0.6667, 0.8333, 0.4854], ["Ga", 0.5, 0.0, 0.4854], ["Ga", 0.6667, 0.3333, 0.4854], ["Ga", 0.8333, 0.6667, 0.4854], ["Ga", 0.8333, 0.1667, 0.4854], ["N", 0.1667, 0.6667, 0.4718], ["N", 0.3333, 1.0, 0.4718], ["N", 0.1667, 0.1667, 0.4718], ["N", 0.3333, 0.5, 0.4718], ["N", 0.5, 0.8333, 0.4718], ["N", 0.5, 0.3333, 0.4718], ["N", 0.6667, 0.6667, 0.4718], ["N", 0.8333, 1.0, 0.4718], ["N", 0.6667, 0.1667, 0.4718], ["N", 0.8333, 0.5, 0.4718], ["N", 0.0, 0.8333, 0.4718], ["N", 1.0, 0.3333, 0.4718], ["Ga", 0.1667, 0.6667, 0.4303], ["Ga", 0.3333, 1.0, 0.4303], ["Ga", 0.1667, 0.1667, 0.4303], ["Ga", 0.3333, 0.5, 0.4303], ["Ga", 0.5, 0.8333, 0.4303], ["Ga", 0.5, 0.3333, 0.4303], ["Ga", 0.6667, 0.6667, 0.4303], ["Ga", 0.8333, 1.0, 0.4303], ["Ga", 0.6667, 0.1667, 0.4303], ["Ga", 0.8333, 0.5, 0.4303], ["Ga", 0.0, 0.8333, 0.4303], ["Ga", 1.0, 0.3333, 0.4303], ["N", 0.0, 0.5, 0.4167], ["N", 0.1667, 0.8333, 0.4167], ["N", 0.0, 0.0, 0.4167], ["N", 0.1667, 0.3333, 0.4167], ["N", 0.3333, 0.6667, 0.4167], ["N", 0.3333, 0.1667, 0.4167], ["N", 0.5, 0.5, 0.4167], ["N", 0.6667, 0.8333, 0.4167], ["N", 0.5, 0.0, 0.4167], ["N", 0.6667, 0.3333, 0.4167], ["N", 0.8333, 0.6667, 0.4167], ["N", 0.8333, 0.1667, 0.4167], ["Ga", 0.0, 0.5, 0.3752], ["Ga", 0.1667, 0.8333, 0.3752], ["Ga", 0.0, 0.0, 0.3752], ["Ga", 0.1667, 0.3333, 0.3752], ["Ga", 0.3333, 0.6667, 0.3752], ["Ga", 0.3333, 0.1667, 0.3752], ["Ga", 0.5, 0.5, 0.3752], ["Ga", 0.6667, 0.8333, 0.3752], ["Ga", 0.5, 0.0, 0.3752], ["Ga", 0.6667, 0.3333, 0.3752], ["Ga", 0.8333, 0.6667, 0.3752], ["Ga", 0.8333, 0.1667, 0.3752], ["N", 0.1667, 0.6667, 0.3616], ["N", 0.3333, 1.0, 0.3616], ["N", 0.1667, 0.1667, 0.3616], ["N", 0.3333, 0.5, 0.3616], ["N", 0.5, 0.8333, 0.3616], ["N", 0.5, 0.3333, 0.3616], ["N", 0.6667, 0.6667, 0.3616], ["N", 0.8333, 1.0, 0.3616], ["N", 0.6667, 0.1667, 0.3616], ["N", 0.8333, 0.5, 0.3616], ["N", 0.0, 0.8333, 0.3616], ["N", 1.0, 0.3333, 0.3616], ["H", 0.3333, 1.0, 0.3399], ["H", 0.1667, 0.1667, 0.3399], ["H", 0.3333, 0.5, 0.3399], ["H", 0.5, 0.8333, 0.3399], ["H", 0.6667, 0.6667, 0.3399], ["H", 0.6667, 0.1667, 0.3399], ["H", 0.8333, 0.5, 0.3399], ["H", 0.0, 0.8333, 0.3399], ["H", 1.0, 0.3333, 0.3399], ["Ga", 0.0037, 0.5076, 0.9991], ["Ga", 0.1687, 0.8355, 0.9988], ["Ga", 0.0017, 0.0022, 0.9997], ["Ga", 0.1732, 0.3358, 0.0004], ["Ga", 0.336, 0.6717, 0.9991], ["Ga", 0.3343, 0.1706, 0.0005], ["Ga", 0.5027, 0.5025, 0.9999], ["Ga", 0.6708, 0.837, 0.0003], ["Ga", 0.5018, 0.0009, 0.0015], ["Ga", 0.6693, 0.3391, 0.0011], ["Ga", 0.8367, 0.6717, 0.9982], ["Ga", 0.8394, 0.1721, 0.0014], ["N", 0.1702, 0.6714, 0.0133], ["N", 0.3347, 0.0025, 0.0131], ["N", 0.1665, 0.1671, 0.0143], ["N", 0.3379, 0.5056, 0.0133], ["N", 0.504, 0.8358, 0.0139], ["N", 0.5018, 0.3362, 0.0139], ["N", 0.6702, 0.6687, 0.0133], ["N", 0.8367, 0.0045, 0.0137], ["N", 0.6702, 0.1709, 0.0138], ["N", 0.8367, 0.5058, 0.0131], ["N", 0.0026, 0.8351, 0.013], ["N", 0.0059, 0.3405, 0.0131], ["Ga", 0.1673, 0.6675, 0.0547], ["Ga", 0.3327, 1.0, 0.0549], ["Ga", 0.1661, 0.1664, 0.0553], ["Ga", 0.3341, 0.5012, 0.0548], ["Ga", 0.5004, 0.833, 0.0552], ["Ga", 0.5, 0.3338, 0.0552], ["Ga", 0.6675, 0.6666, 0.0548], ["Ga", 0.834, 0.0004, 0.0552], ["Ga", 0.6671, 0.1673, 0.0553], ["Ga", 0.8343, 0.5016, 0.0547], ["Ga", 0.0002, 0.8332, 0.0546], ["Ga", 0.0013, 0.335, 0.0549], ["N", 0.0, 0.5, 0.0687], ["N", 0.1667, 0.8333, 0.0687], ["N", 0.0, 0.0, 0.0687], ["N", 0.1667, 0.3333, 0.0687], ["N", 0.3333, 0.6667, 0.0687], ["N", 0.3333, 0.1667, 0.0687], ["N", 0.5, 0.5, 0.0687], ["N", 0.6667, 0.8333, 0.0687], ["N", 0.5, 0.0, 0.0687], ["N", 0.6667, 0.3333, 0.0687], ["N", 0.8333, 0.6667, 0.0687], ["N", 0.8333, 0.1667, 0.0687], ["Ga", 0.0, 0.5, 0.1103], ["Ga", 0.1667, 0.8333, 0.1103], ["Ga", 0.0, 0.0, 0.1103], ["Ga", 0.1667, 0.3333, 0.1103], ["Ga", 0.3333, 0.6667, 0.1103], ["Ga", 0.3333, 0.1667, 0.1103], ["Ga", 0.5, 0.5, 0.1103], ["Ga", 0.6667, 0.8333, 0.1103], ["Ga", 0.5, 0.0, 0.1103], ["Ga", 0.6667, 0.3333, 0.1103], ["Ga", 0.8333, 0.6667, 0.1103], ["Ga", 0.8333, 0.1667, 0.1103], ["N", 0.1667, 0.6667, 0.1239], ["N", 0.3333, 1.0, 0.1239], ["N", 0.1667, 0.1667, 0.1239], ["N", 0.3333, 0.5, 0.1239], ["N", 0.5, 0.8333, 0.1239], ["N", 0.5, 0.3333, 0.1239], ["N", 0.6667, 0.6667, 0.1239], ["N", 0.8333, 1.0, 0.1239], ["N", 0.6667, 0.1667, 0.1239], ["N", 0.8333, 0.5, 0.1239], ["N", 0.0, 0.8333, 0.1239], ["N", 1.0, 0.3333, 0.1239], ["Ga", 0.1667, 0.6667, 0.1654], ["Ga", 0.3333, 1.0, 0.1654], ["Ga", 0.1667, 0.1667, 0.1654], ["Ga", 0.3333, 0.5, 0.1654], ["Ga", 0.5, 0.8333, 0.1654], ["Ga", 0.5, 0.3333, 0.1654], ["Ga", 0.6667, 0.6667, 0.1654], ["Ga", 0.8333, 1.0, 0.1654], ["Ga", 0.6667, 0.1667, 0.1654], ["Ga", 0.8333, 0.5, 0.1654], ["Ga", 0.0, 0.8333, 0.1654], ["Ga", 1.0, 0.3333, 0.1654], ["N", 0.0, 0.5, 0.179], ["N", 0.1667, 0.8333, 0.179], ["N", 0.0, 0.0, 0.179], ["N", 0.1667, 0.3333, 0.179], ["N", 0.3333, 0.6667, 0.179], ["N", 0.3333, 0.1667, 0.179], ["N", 0.5, 0.5, 0.179], ["N", 0.6667, 0.8333, 0.179], ["N", 0.5, 0.0, 0.179], ["N", 0.6667, 0.3333, 0.179], ["N", 0.8333, 0.6667, 0.179], ["N", 0.8333, 0.1667, 0.179], ["Ga", 0.0, 0.5, 0.2206], ["Ga", 0.1667, 0.8333, 0.2206], ["Ga", 0.0, 0.0, 0.2206], ["Ga", 0.1667, 0.3333, 0.2206], ["Ga", 0.3333, 0.6667, 0.2206], ["Ga", 0.3333, 0.1667, 0.2206], ["Ga", 0.5, 0.5, 0.2206], ["Ga", 0.6667, 0.8333, 0.2206], ["Ga", 0.5, 0.0, 0.2206], ["Ga", 0.6667, 0.3333, 0.2206], ["Ga", 0.8333, 0.6667, 0.2206], ["Ga", 0.8333, 0.1667, 0.2206], ["N", 0.1667, 0.6667, 0.2342], ["N", 0.3333, 1.0, 0.2342], ["N", 0.1667, 0.1667, 0.2342], ["N", 0.3333, 0.5, 0.2342], ["N", 0.5, 0.8333, 0.2342], ["N", 0.5, 0.3333, 0.2342], ["N", 0.6667, 0.6667, 0.2342], ["N", 0.8333, 1.0, 0.2342], ["N", 0.6667, 0.1667, 0.2342], ["N", 0.8333, 0.5, 0.2342], ["N", 0.0, 0.8333, 0.2342], ["N", 1.0, 0.3333, 0.2342], ["H", 0.3333, 1.0, 0.2558], ["H", 0.1667, 0.1667, 0.2558], ["H", 0.3333, 0.5, 0.2558], ["H", 0.5, 0.8333, 0.2558], ["H", 0.6667, 0.6667, 0.2558], ["H", 0.6667, 0.1667, 0.2558], ["H", 0.8333, 0.5, 0.2558], ["H", 0.0, 0.8333, 0.2558], ["H", 1.0, 0.3333, 0.2558], ["O", 0.4092, 0.9817, 0.858], ["O", 0.4779, 0.6649, 0.6851], ["In", 0.0124, 0.6735, 0.9301], ["O", 0.8385, 0.954, 0.7489], ["In", 0.6556, 0.9028, 0.7722], ["O", 0.1978, 0.1914, 0.9107], ["O", 0.5025, 0.5667, 0.807], ["In", 0.7609, 0.5237, 0.7784], ["O", 0.1845, 0.7183, 0.9031], ["O", 0.6505, 0.0063, 0.6806], ["Ti", 0.1345, 0.3491, 0.7173], ["O", 0.8183, 0.8171, 0.687], ["O", 0.8393, 0.5291, 0.9066], ["In", 0.114, 0.2342, 0.8198], ["Ti", 0.6618, 0.6998, 0.8316], ["In", 0.9805, 0.8272, 0.6611], ["O", 0.6475, 0.3157, 0.6351], ["O", 0.684, 0.9949, 0.8652], ["O", 0.2884, 0.8433, 0.7348], ["In", 0.8138, 0.5072, 0.8624], ["O", 0.8227, 0.6706, 0.6364], ["In", 0.4865, 0.6549, 0.937], ["O", 0.5805, 0.1983, 0.7489], ["O", 0.5103, 0.8231, 0.9109], ["O", 0.0101, 0.346, 0.8997], ["O", 0.8301, 0.3758, 0.7832], ["O", 0.4968, 0.3351, 0.9155], ["In", 0.5062, 0.1737, 0.8873], ["O", 0.8536, 0.5915, 0.7385], ["O", 0.7226, 0.2898, 0.861], ["O", 0.5481, 0.7086, 0.8611], ["O", 0.3194, 0.1844, 0.9621], ["O", 0.6799, 0.0834, 0.7957], ["O", 0.1762, 0.3374, 0.6321], ["In", 0.7945, 0.9716, 0.7064], ["O", 0.3007, 0.7523, 0.8234], ["O", 0.0135, 0.5157, 0.6351], ["O", 0.9845, 0.158, 0.6954], ["O", 0.9953, 0.3435, 0.7384], ["O", 0.2837, 0.2173, 0.806], ["In", 0.5727, 0.0886, 0.7139], ["O", 0.9946, 0.6577, 0.8419], ["In", 0.6564, 0.6593, 0.6626], ["In", 0.2488, 0.1375, 0.7072], ["O", 0.1453, 0.8109, 0.6368], ["O", 0.1323, 0.9312, 0.6945], ["O", 0.5021, 0.4946, 0.9602], ["In", 0.3283, 0.5868, 0.8072], ["O", 0.0002, 0.8593, 0.9128], ["In", 0.1782, 0.0136, 0.9359], ["O", 0.6713, 0.3334, 0.9613], ["In", 0.1989, 0.7818, 0.8611], ["O", 0.425, 0.0317, 0.7982], ["In", 0.7989, 0.4795, 0.7006], ["In", 0.9761, 0.8263, 0.818], ["O", 0.8292, 0.8236, 0.8521], ["In", 0.3552, 0.8533, 0.9317], ["Ti", 0.647, 0.838, 0.887], ["In", 0.0699, 0.7497, 0.7305], ["O", 0.8401, 0.6762, 0.958], ["O", 0.3505, 0.6956, 0.9603], ["In", 0.2831, 0.8291, 0.7795], ["O", 0.9878, 0.0273, 0.8058], ["In", 0.0325, 0.3601, 0.9423], ["O", 0.1399, 0.4735, 0.6827], ["In", 0.5388, 0.9469, 0.8306], ["O", 0.2919, 0.3118, 0.6842], ["In", 0.4841, 0.3167, 0.6602], ["In", 0.3196, 0.0784, 0.8295], ["In", 0.3201, 0.4884, 0.6604], ["Ti", 0.0101, 0.437, 0.7716], ["In", 0.6763, 0.5042, 0.9327], ["O", 0.3519, 0.0244, 0.9148], ["O", 0.3309, 0.1459, 0.6366], ["O", 0.3325, 0.4713, 0.9151], ["Ti", 0.1304, 0.6157, 0.6627], ["O", 0.4953, 0.9997, 0.6354], ["O", 0.1317, 0.9384, 0.8499], ["O", 0.679, 0.6972, 0.9152], ["O", 0.5922, 0.3489, 0.7984], ["Ti", 0.6702, 0.1741, 0.9487], ["O", 0.3056, 0.7874, 0.6797], ["In", 0.023, 0.1744, 0.6534], ["O", 0.276, 0.502, 0.7305], ["O", 0.8394, 0.1947, 0.9614], ["Ti", 0.6149, 0.2018, 0.7849], ["O", 0.6282, 0.8351, 0.8132], ["O", 0.1825, 0.3356, 0.9616], ["O", 0.788, 0.6978, 0.7986], ["O", 0.4149, 0.7372, 0.7717], ["O", 0.7386, 0.2749, 0.6942], ["O", 0.0957, 0.8722, 0.7728], ["O", 0.6722, 0.1662, 0.9117], ["O", 0.4078, 0.2379, 0.8591], ["Ti", 0.3422, 0.3227, 0.9339], ["O", 0.0076, 0.9972, 0.6351], ["In", 0.31, 0.9692, 0.6605], ["O", 0.588, 0.915, 0.7308], ["In", 0.1918, 0.3497, 0.8828], ["O", 0.8322, 0.9655, 0.9074], ["O", 0.0099, 0.5184, 0.9597], ["O", 0.3093, 0.6508, 0.635], ["O", 0.6876, 0.8303, 0.9616], ["O", 0.0151, 0.1687, 0.8611], ["In", 0.9904, 0.9763, 0.8771], ["In", 0.3855, 0.72, 0.724], ["In", 0.0394, 0.0283, 0.7644], ["O", 0.8541, 0.1719, 0.6324], ["O", 0.6417, 0.8057, 0.6344], ["O", 0.5204, 0.0135, 0.9622], ["O", 0.6549, 0.5358, 0.8477], ["O", 0.004, 0.6416, 0.6882], ["O", 0.4883, 0.4891, 0.636], ["O", 0.1664, 0.199, 0.7392], ["In", 0.8298, 0.1951, 0.8784], ["O", 0.6271, 0.4815, 0.6854], ["O", 0.1738, 0.8379, 0.9589], ["Ti", 0.8322, 0.853, 0.9374], ["O", 0.2706, 0.4197, 0.8429], ["In", 0.7012, 0.1814, 0.6541], ["In", 0.4922, 0.8254, 0.6571], ["In", 0.4609, 0.3877, 0.8279], ["O", 0.1216, 0.4047, 0.7962], ["O", 0.4283, 0.1316, 0.6911], ["O", 0.9883, 0.9805, 0.9607], ["O", 0.0976, 0.6219, 0.767]]}, "definitions": "The barrier for holes is the channel's valence edge less the insulator's, and that for electrons is the insulator's conduction edge less the channel's. By our own rule, the glass's valence edge passes over one filled level for every 20 anions, which in oxides usually puts it 0.2 to 0.7 eV under the highest, and with nitrogen can put it further. Its conduction edge passes over up to as many empty levels that are spread over fewer than ten atoms.", "run_times": ["r²SCAN and HSE06 on the channel's crystal (4 atoms): 11 s on 16 vCPUs (Intel Xeon).", "melt, quench and vibrations of the glass with PET-MAD, 6 runs (117 atoms): 2,919 to 3,316 s each on 4 vCPUs (AMD EPYC).", "r²SCAN relaxation of the glass in the DFT code, 6 runs (117 atoms): 172 to 987 s each on 16 vCPUs (AMD EPYC, Intel Xeon).", "levels of the glass in the DFT code, once with HSE06 and twice with dielectric-dependent PBE0, 6 runs (117 atoms): 412 to 1,124 s each on 16 vCPUs (AMD EPYC, Intel Xeon).", "melt and quench of the insulator on the channel with PET-MAD, 10 runs (294 atoms): 787 to 2,354 s each on 16 vCPUs (AMD EPYC, Intel Xeon).", "r²SCAN relaxation of the stack in the DFT code, 10 runs (384 atoms): 371 to 877 s each on 16 vCPUs (AMD EPYC, Intel Xeon)."]}